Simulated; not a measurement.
{"formula": "Ca2NF", "space_group": "R-3m", "property": "spin–orbit splittings at the band edges", "method": {"name": "r²SCAN with spin–orbit coupling", "program": "dft", "known_error": "In our tests on 11 semiconductors with no atom heavier than tellurium, r²SCAN's split-off energies were typically 5% under the measured ones (in Carrier and Wei, arXiv:cond-mat/0403409), while its gaps are usually too narrow, and its spin splittings have had only one test against measurement (Sakano et al., arXiv:1205.3005)."}, "notes": ["The bands, and so the gap, were made self-consistent with spin–orbit coupling, with no atom moved.", "The crystal has an inversion, which with time reversal keeps every level twofold, so no band's spins are split.", "The remaining notes are on the crystal's structure and ground state.", "The gap in r²SCAN is typically 20 to 30% too narrow, by our tests."], "values": {"r²SCAN_gap_without_the_coupling_eV": 2.47, "r²SCAN_gap_with_the_coupling_eV": 2.47, "valence_top_at": "Γ", "conduction_bottom_at": "Γ", "valence_spin_splitting_meV": 0, "valence_spin_splitting_coefficient_α_eV_Å": 0, "conduction_spin_splitting_meV": 0, "conduction_spin_splitting_coefficient_α_eV_Å": 0}, "structure": {"cell": {"a": 3.519, "c": 17.109}, "sites": [["Ca", "6c", 0, 0, 0.2603], ["N", "3a", 0, 0, 0], ["F", "3b", 0, 0, 0.5]], "relaxed_in": "r²SCAN", "starting_structure": "a calculated one from the Materials Project"}, "ground_state": {"method": "r²SCAN", "program": "dft", "energy_above_hull_meV_per_atom": 0, "magnetic_order": "none"}, "notes_on_the_results": {"notes": ["Without the coupling, neither edge is a threefold level that lies clear of the other bands, so no split-off energy is given."]}, "run_times": {"this_property": ["r²SCAN+SOC single point with band energies (4 atoms, 196 k-points, with a search for the band edges over many further k-points): 12 s on 4 vCPUs (AMD EPYC)."]}}